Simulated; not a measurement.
{"formula": "Rb2Ni3S4", "space_group": "Fmmm", "property": "electronic permittivity and Born charges", "method": {"name": "HSE06 perturbation theory, with the ions held, on the structure from r²SCAN", "program": "dft", "known_error": "In our tests of HSE06 on 19 crystals without moments, the electronic permittivity was typically 2% from the measured one, and at worst 35% too low."}, "notes": ["The indices and the reflectance, at normal incidence, hold well below the gap and above the vibrations, and the polarisability is by Clausius and Mossotti's relation. A single permittivity is a mean over directions, and the single index and the reflectance follow from the mean electronic permittivity. The principal indices are listed lowest first, and the birefringence is their spread.", "Tensors have x along a and y in the plane of a and b, and a Born tensor is that of the atom at its site's listed position, with a row for each direction of the field. An element's sites are numbered in the structure's order.", "The structure's stability wasn't tested in HSE06."], "caution": "Some of these results are doubtful; see the notes after them.", "structure": {"cell": {"a": 5.865, "b": 9.934, "c": 13.804}, "sites": [["Rb", "8i", 0, 0, 0.3383], ["Ni", "4a", 0, 0, 0], ["Ni", "8e", 0.25, 0.25, 0], ["S", "16m", 0, 0.1677, 0.1037]], "relaxed_in": "r²SCAN", "starting_structure": "a calculated one from the Materials Project"}, "values": {"electronic_permittivity": 5.03, "refractive_index": 2.24, "principal_refractive_indices": [1.945, 2.376, 2.378], "birefringence": 0.434, "reflectance_below_the_gap": 0.147, "electronic_polarisability_Å3_per_formula_unit": 27.5, "electronic_permittivity_tensor": [[5.66, 0, 0], [0, 5.65, 0], [0, 0, 3.78]], "born_charges_e": [{"site": "Rb", "mean": 1.4, "tensor": [[1.36, 0, 0], [0, 1.5, 0], [0, 0, 1.34]]}, {"site": "Ni1", "mean": 0.33, "tensor": [[-0.22, 0, 0], [0, 1.09, 0], [0, 0, 0.13]]}, {"site": "Ni2", "mean": 0.37, "tensor": [[0.85, 0.65, 0], [0.68, 0.1, 0], [0, 0, 0.15]]}, {"site": "S", "mean": -0.97, "tensor": [[-1.05, 0, 0], [0, -1.07, 0.11], [0, 0.04, -0.78]]}]}, "ground_state": {"method": "r²SCAN", "program": "dft", "energy_above_hull_meV_per_atom": 0, "magnetic_order": "none"}, "notes_on_the_results": {"notes": ["Where the gap without exact exchange is narrow or closed, as it is here, HSE06's electronic permittivity can be far off.", "The remaining notes are on the crystal's structure and ground state.", "At its size, the gap in r²SCAN is typically 20 to 40% too narrow, by our tests, and can be under half the real one."]}, "run_times": {"this_property": ["HSE06 single point (9 atoms, 48 k-points): 30 s on 16 vCPUs (Intel Xeon).", "HSE06 DFPT permittivity and Born charges with their ground state (9 atoms, 48 k-points, further k-points of its own for the field's response): 46 s on 16 vCPUs (AMD EPYC).", "Together these used 20 vCPU-minutes."]}}